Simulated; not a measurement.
{"material": "amorphous Mo₇₇Co₂₃", "nominal_atomic_percent": {"Co": 23.0, "Mo": 77.0}, "how_its_cells_were_made": "The learned potential PET-OMat-S 1.0 cooled 6 melts of about 100 atoms (starting temperature 2000 to 2200 K) at 16 to 47 K/ps, with its pressure corrected to DFT's, to 45% of their starting temperature, and then to 300 K in a few ps. VASP, in r²SCAN at one k-point, with collinear spin from a ferromagnetic start, then relaxed each glass's atoms and volume at 0 K. So fast a quench leaves more disorder than a real glass has, and the composition may really crystallise or unmix.", "cell": "Number 4 of 6. One cell's values scatter about the glass's.", "atoms_in_the_cell": {"Co": 24, "Mo": 79}, "structure": {"method": "A learned potential's quench, relaxed in r²SCAN by VASP.", "cubic_cell_side_angstrom": 11.49, "positions_angstrom": {"Co": [[1.3, 10.45, 11.08], [9.85, 2.82, 10.97], [2.38, 2.41, 9.08], [1.47, 1.49, 6.82], [2.41, 4.56, 3.17], [7.24, 6.72, 4.6], [11.42, 10.03, 3.77], [0.55, 6.1, 2.69], [5.64, 1.0, 3.65], [5.1, 4.53, 10.8], [10.72, 10.6, 8.6], [0.81, 5.37, 5.12], [2.14, 8.21, 11.29], [9.08, 7.51, 6.03], [6.5, 3.51, 7.87], [2.46, 6.93, 3.75], [8.57, 7.06, 8.61], [2.55, 4.46, 10.4], [1.96, 3.07, 5.06], [8.61, 2.46, 6.98], [7.2, 4.4, 3.87], [1.0, 6.26, 0.06], [3.01, 10.08, 1.15], [9.78, 9.79, 5.6]], "Mo": [[1.33, 6.54, 9.02], [6.37, 8.19, 2.75], [5.03, 5.91, 3.31], [9.15, 2.74, 4.46], [10.18, 6.8, 1.31], [4.55, 3.19, 3.57], [1.2, 1.83, 11.26], [0.24, 4.16, 9.77], [3.77, 0.62, 2.15], [3.88, 9.55, 10.08], [5.17, 11.34, 5.6], [3.4, 3.06, 0.69], [11.03, 2.08, 8.55], [8.95, 4.05, 8.83], [0.91, 8.45, 1.92], [10.17, 0.58, 6.6], [11.38, 7.75, 4.82], [7.23, 10.69, 2.59], [6.38, 8.32, 9.67], [2.83, 0.56, 4.85], [11.12, 8.61, 10.7], [6.01, 4.13, 1.54], [8.72, 0.9, 9.15], [10.17, 9.99, 1.36], [8.2, 9.75, 7.63], [1.84, 2.19, 2.64], [6.27, 11.3, 9.88], [0.37, 4.09, 0.93], [7.22, 9.29, 5.13], [4.85, 2.39, 9.51], [1.8, 7.39, 6.41], [4.64, 10.02, 3.42], [9.22, 8.43, 3.41], [10.5, 1.74, 1.81], [5.68, 10.01, 0.5], [6.74, 7.42, 6.96], [11.42, 3.75, 3.49], [8.24, 5.0, 6.39], [3.23, 5.62, 1.2], [3.78, 6.76, 10.21], [6.53, 2.65, 5.45], [5.79, 6.83, 0.4], [3.87, 0.45, 8.11], [9.07, 4.02, 1.67], [0.25, 1.09, 4.53], [8.75, 9.78, 10.13], [3.77, 7.99, 1.84], [4.58, 7.95, 5.11], [5.61, 9.77, 7.58], [10.68, 0.23, 10.87], [9.47, 0.02, 3.53], [8.15, 8.4, 0.6], [7.77, 0.33, 5.41], [5.74, 1.54, 0.75], [1.62, 4.16, 7.38], [0.93, 11.35, 1.94], [4.03, 2.63, 6.57], [0.67, 10.25, 6.26], [1.4, 0.06, 8.84], [6.36, 5.71, 8.93], [10.93, 3.42, 6.17], [3.26, 5.25, 5.49], [3.96, 4.7, 8.33], [3.52, 0.48, 10.89], [10.76, 5.86, 7.21], [7.27, 2.74, 10.54], [2.27, 9.35, 4.08], [7.79, 6.17, 2.23], [10.7, 8.33, 7.81], [7.54, 2.05, 2.62], [7.87, 5.42, 11.04], [10.25, 6.22, 10.17], [3.13, 9.85, 6.77], [1.64, 8.99, 8.81], [8.23, 0.34, 0.52], [5.67, 5.1, 6.01], [9.7, 5.62, 4.2], [4.1, 7.3, 7.7], [6.53, 1.06, 7.68]]}}, "density": {"method": "The volume that VASP's r²SCAN gave after the learned potential's quench.", "known_error": "Against 31 measured amorphous metals it was 3% high on average, and its root-mean-square error in a change was 9%.", "g_per_cm3": 9.85}}